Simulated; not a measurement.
{"formula": "AgTeS2Br", "space_group": "P2_1/m", "property": "band gap", "method": {"name": "HSE06, without phonons or spin–orbit coupling, but for the values that name the coupling", "program": "dft", "known_error": "In our tests on 80 compounds of Cu or Ag, HSE06 missed the measured gap by 0.35 eV on average, and was usually too narrow."}, "notes": ["HSE06's band edges were sought on its k-mesh, at points where the ground state's bands lie at or near their edges, and where its own levels pointed to a narrower gap. So a place that symmetry doesn't fix is usually taken from those bands, and is only rough.", "The change that spin–orbit coupling makes to the gap is from HSE06 made self-consistent with it.", "Coordinates of k are in the reciprocal axes of the conventional cell.", "The remaining notes are on the crystal's structure and ground state.", "r²SCAN+rVV10 puts Cu's and Ag's filled d levels too high, so such a compound's gap is typically 0.6 to 1.1 eV too narrow, and can close."], "caution": "Some of these results are doubtful; see the notes after them.", "values": {"band_gap_eV": 0.13, "gap_type": "indirect", "valence_top_at": "near k = (0, 0.39, 0.5)", "conduction_bottom_at": "near k = (0.27, 0.37, −0.56)", "least_direct_gap_eV": 0.26, "least_direct_gap_at": "near k = (0.13, 0.38, −0.51)", "band_gap_with_spin_orbit_eV": 0.13, "least_direct_gap_with_spin_orbit_eV": 0.26}, "structure": {"cell": {"a": 5.898, "b": 5.384, "c": 8.207, "beta": 102.69}, "sites": [["Ag", "2e", 0.1837, 0.25, 0.4331], ["Te", "2e", 0.1621, 0.25, 0.8893], ["S", "2e", 0.8613, 0.25, 0.0499], ["S", "2e", 0.9133, 0.25, 0.623], ["Br", "2e", 0.5113, 0.25, 0.2728]], "relaxed_in": "r²SCAN+rVV10", "starting_structure": "a calculated one from the Alexandria database"}, "ground_state": {"method": "r²SCAN+rVV10", "program": "dft", "energy_above_hull_meV_per_atom": 54, "band_gap_eV": 0.0, "band_gap_with_spin_orbit_eV": 0.0, "magnetic_order": "none"}, "notes_on_the_results": {"notes": ["At their nearest, the two edges' k-points lie 0.29 Å⁻¹ apart.", "In so narrow a gap the coupling may have inverted the bands, which this calculation doesn't check."]}, "run_times": {"this_property": ["HSE06 single point with band energies, 12 runs (10 atoms): from 14 s (36 k-points, bands at 14 k-points) to 81 s (36 k-points, bands at 6 k-points) on 16 vCPUs, summing to 7.0 min.", "HSE06 single point, 3 runs (10 atoms): from 11 s (36 k-points) to 21 s (75 k-points) on 16 vCPUs (Intel Xeon), summing to 46 s.", "HSE06+SOC single point with band energies, 3 runs (10 atoms, 36 k-points): from 2.6 min (bands at 3 k-points) to 4.7 min (bands at 14 k-points) on 16 vCPUs (Intel Xeon), summing to 12 min.", "Together these used 5.2 vCPU-hours."]}}